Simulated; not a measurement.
{"formula": "CrTeS", "space_group": "R-3m", "property": "magnetic ground state among collinear orders", "method": {"name": "r²SCAN+rVV10", "program": "dft", "known_error": "On metals of V to Ni other than oxides and halides in our tests, it told rightly whether a magnet has a net moment or is an antiferromagnet in 82 of 96, made strong magnets' net moments 14% too large on average, and gave moments to 13 of 22 that have no magnetic order. Its competing phases and elements may have used any of our builds. Put on one zero, their energies agreed within 0.13 meV per atom in nine of ten, but about one magnetic run in fifty ended in another state."}, "notes": ["The moments are spins alone, and a site's is that within a sphere whose radius is about 0.4 of its atom's shortest bond.", "The values with spin–orbit coupling rest on a further run, with no atom moved and the spins started along c. All the others leave it out.", "The polarisation is averaged over about 0.1 eV.", "Moments that are too large can reverse the polarisation's sign, as they do in iron.", "In our tests, without rVV10, r²SCAN made most magnetic metals' net moments too large, a few by over half. A weak moment can be several times too large, and even a large one may not be real.", "Without a U, r²SCAN+rVV10 can turn an insulating sulfide or selenide with moments into a metal, as r²SCAN did GaV₄S₈ in our tests, though most such metals had no gap in HSE06 either.", "r²SCAN's large moments on Cr made several metals' volumes over 5% too large in our tests."], "caution": "Some of these results are doubtful; see the notes after them.", "structure": {"cell": {"a": 3.462, "c": 38.378}, "sites": [["Cr", "6c", 0, 0, 0.0677], ["Te", "6c", 0, 0, 0.2152], ["S", "6c", 0, 0, 0.3706]], "relaxed_in": "r²SCAN+rVV10", "starting_structure": "a calculated one from the Alexandria database"}, "values": {"magnetic_order": "ferromagnetic", "kind_of_order_is_decided_in_this_method": false, "net_moment_μB_per_formula_unit": 2.55, "magnetisation_T": 0.45, "site_moments_μB": {"Cr": 2.6, "Te": -0.16, "S": -0.14}, "spin_polarisation_at_fermi_level_percent": 43, "with_spin_orbit": {"sizes_of_spin_moments_μB": {"Cr": 2.62}, "net_spin_moment_μB_per_formula_unit": 2.64}, "without_it_on_the_same_k_points": {"sizes_of_spin_moments_μB": {"Cr": 2.62}, "net_spin_moment_μB_per_formula_unit": 2.64}, "list_of_orders": [{"order": "parallel spins", "energy_meV_per_magnetic_atom": 0}, {"order": "spins opposed in none of the Cr–Cr pairs at 3.46 Å, none at 5.20 Å and all at 7.86 Å", "energy_meV_per_magnetic_atom": 0.4}, {"order": "spins opposed in none of the Cr–Cr pairs at 3.46 Å, all at 5.20 Å and all at 7.86 Å", "energy_meV_per_magnetic_atom": 13.4}, {"order": "spins opposed in none of the Cr–Cr pairs at 3.46 Å, all at 5.20 Å and none at 7.86 Å", "energy_meV_per_magnetic_atom": 15.0}]}, "ground_state": {"method": "r²SCAN+rVV10", "program": "dft", "energy_above_hull_meV_per_atom": 119}, "notes_on_the_results": {"notes": ["By their coarse meshes of k-points, the list's energies can be several meV off.", "The crystal's relaxation began in space group C2/m with 6 atoms in the primitive cell, and ended within 0.03 Å of the higher symmetry of space group R-3m.", "The magnetic order is undecided, since the lowest states are too close to rank with confidence. One of them has opposed spins and no net moment, and the values are for another.", "This is the lowest state found from 12 collinear starts. The list's distances and energies, per Cr, are from rougher runs with fewer k-points, on the structure relaxed from parallel spins. With the two compared states relaxed and with the full k-points, the best other state lies 0.5 meV per Cr higher. The list leaves out further states, from +50 up."]}}